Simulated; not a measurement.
{"formula": "La3Pt8Ga", "space_group": "R3m", "property": "plasma frequency and Fermi velocity", "method": {"name": "r²SCAN", "program": "The DFT code and BoltzTraP2 26.3.1", "known_error": "In our tests on 28 metals, its plasma frequencies missed the measured ones by 13% in the median and were mostly too high, most of all in the magnets Fe and FeSn, at 1.7 and 2.6 times the measured."}, "notes": ["BoltzTraP2 interpolated the bands from 266 irreducible k-points. The sums over the Fermi surface are at 300 K, without spin–orbit coupling. The plasma frequency is Drude's, unscreened. All electrons are taken to have one mean free path λ, which isn't calculated. Correlations that make electrons heavier are left out."], "structure": {"cell": {"a": 5.515, "c": 26.873}, "sites": [["La", "3a", 0, 0, 0], ["La", "3a", 0, 0, 0.1315], ["La", "3a", 0, 0, 0.5248], ["Pt", "3a", 0, 0, 0.3197], ["Pt", "3a", 0, 0, 0.8212], ["Pt", "9b", 0.164, 0.836, 0.4054], ["Pt", "9b", 0.1685, 0.8315, 0.9036], ["Ga", "3a", 0, 0, 0.6631]], "relaxed_in": "r²SCAN", "starting_structure": "a calculated one from the Alexandria database"}, "values": {"plasma_frequency_eV": 2.98, "rms_fermi_velocity_1e5_m_per_s": 3.24, "resistivity_times_mean_free_path_1e-16_ohm_m2": 19.8, "lowest_plasma_frequency_eV": 2.93, "highest_plasma_frequency_eV": 3.0, "resistivity_times_mean_free_path_along_best_axis_1e-16_ohm_m2": 19.1, "resistivity_times_mean_free_path_along_worst_axis_1e-16_ohm_m2": 21.6}, "ground_state": {"method": "r²SCAN", "program": "dft", "energy_above_hull_meV_per_atom": 59, "magnetic_order": "none"}, "notes_on_the_results": {"notes": ["The plasma frequency is 3.00 eV in the ab plane and 2.93 along c, with a root mean square of 2.98. On their own k-mesh, these sums have 0.64 states per eV and atom at the Fermi level.", "The resistivity times λ is 19.1 × 10⁻¹⁶ Ω m² in the ab plane and 21.6 along c, with a harmonic mean of 19.8."]}, "run_times": {"this_property": ["r²SCAN single point with band energies (12 atoms, 196 k-points, bands at 42 k-points): 33 s on 4 vCPUs (AMD EPYC).", "r²SCAN single point with band energies, 4 runs (12 atoms, 196 k-points): from 18 s (bands at 98 k-points) to 56 s (bands at 320 k-points) on 16 vCPUs (AMD EPYC), summing to 2.2 min.", "BoltzTraP2, band interpolation and Boltzmann transport, 3 runs (12 atoms, 8 bands): from 3 s (42 irreducible k-points) to 4 s (98 irreducible k-points) on 4 vCPUs (AMD EPYC), summing to 10 s.", "Together these used 38 vCPU-minutes."]}}